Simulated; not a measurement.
{"formula": "Li6HfTi2N6", "space_group": "P-3", "property": "orbital make-up of the electronic states", "method": {"name": "r²SCAN, with Löwdin's projections of the states", "program": "our DFT code", "known_error": "In our tests on 61 crystals, our DFT code and VASP agreed within 0.05 eV on a centre and 1 point on a share nine times in ten, but another choice of orbitals often changes a share by 10 to 60% of itself, and typically moves a centre by 0.1 eV, or by 0.3 for an early metal's d and 0.7 for a metal's p."}, "notes": ["Our DFT code projects the states on free atoms' orbitals, made orthogonal by Löwdin's method, and our own script averages over energy, so counts and shares are approximate.", "A shell's centre is the mean energy of the middle 80% of its filled states, over all its element's atoms, and its marks are the means around their 10% and 90% points. Its count includes its share of the bonds, so a formally empty shell has one too.", "What a shell has below the lowest energy that is counted, as in the 2s bands of N, O and F, is left out, so its count can be short.", "Energies are from the valence-band top, and states are counted down to −12 eV. A shell may have gaps between its marks, so its centre is a mean and needn't be a level. Weight in a distant band can pull a mark far out, and the centre too.", "The shares of the highest filled and the lowest empty state are means over any states that are degenerate with them. Those within 0.3 eV can differ, since a flatter band nearby can outweigh that state.", "The rest of the states lies in shells that aren't named, such as most elements' outer s, or in no orbital, as between the atoms. Most metals' empty p shells aren't projected on, so their neighbours' counts and shares take in part of that weight.", "These states are calculated without spin–orbit coupling, which would split Hf 5d.", "The remaining notes are on the crystal's structure and ground state.", "The gap in r²SCAN is typically 20 to 30% too narrow, by our tests."], "structure": {"cell": {"a": 5.457, "c": 5.388}, "sites": [["Li", "6g", 0.0284, 0.3516, 0.3761], ["Hf", "1a", 0, 0, 0], ["Ti", "2d", "1/3", "2/3", 0.9557], ["N", "6g", 0.0162, 0.3463, 0.7807]], "relaxed_in": "r²SCAN", "starting_structure": "a calculated one, made by putting other elements into a structure from the Materials Project or the Crystallography Open Database and relaxing it with the learned potential PET-OMat"}, "values": {"filled_shells": {"Hf 5d": {"electrons_per_atom": 2.1, "centre_eV": -3.17, "lower_mark_eV": -4.3, "upper_mark_eV": -1.8}, "Ti 3d": {"electrons_per_atom": 2.2, "centre_eV": -2.79, "lower_mark_eV": -4.1, "upper_mark_eV": -1.4}, "N 2p": {"electrons_per_atom": 4.5, "centre_eV": -2.4, "lower_mark_eV": -4.0, "upper_mark_eV": -0.8}}, "shares_within_0.3_eV_of_the_valence_band_top_percent": {"N 2p": 91, "Ti 3d": 4, "Hf 5d": 1, "the rest": 3}, "shares_within_0.3_eV_of_the_conduction_band_bottom_percent": {"Ti 3d": 64, "N 2p": 16, "Hf 5d": 12, "the rest": 7}, "shares_of_the_highest_filled_state_percent": {"N 2p": 95, "Ti 3d": 2, "the rest": 3}, "shares_of_the_lowest_empty_state_percent": {"Ti 3d": 65, "Hf 5d": 14, "N 2p": 14, "the rest": 7}}, "ground_state": {"method": "r²SCAN", "program": "our DFT code", "energy_above_hull_meV_per_atom": 23, "magnetic_order": "none"}, "run_times": {"this_property": ["Our DFT code, r²SCAN single point with density of states (15 atoms, 180 k-points, 1,584-point k-mesh for the density of states): 29 s on 16 vCPUs (Intel Xeon)."]}}